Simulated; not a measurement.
{"formula": "C10H8N14Zn", "space_group": "P-1", "property": "spin–orbit splittings at the band edges", "method": {"name": "r²SCAN with spin–orbit coupling", "program": "dft", "known_error": "In our tests on 11 semiconductors with no atom heavier than tellurium, r²SCAN's split-off energies were typically 5% under the measured ones (in Carrier and Wei, arXiv:cond-mat/0403409), while its gaps are usually too narrow, and its spin splittings have had only one test against measurement (Sakano et al., arXiv:1205.3005)."}, "notes": ["The bands, and so the gap, were made self-consistent with spin–orbit coupling, with no atom moved.", "The crystal has an inversion, which with time reversal keeps every level twofold, so no band's spins are split.", "Coordinates of k are in the reciprocal axes of the conventional cell.", "The remaining notes are on the crystal's structure and ground state.", "r²SCAN makes azides too stable beside N₂. So an azide can seem stable though the real one would release energy by giving off N₂.", "The gap in r²SCAN+rVV10 is typically 20 to 30% too narrow, by our tests."], "structure": {"cell": {"a": 8.083, "b": 8.125, "c": 11.707, "alpha": 109.82, "beta": 90.24, "gamma": 99.67}, "sites": [["Zn", "2i", 0.2007, 0.0178, 0.4808], ["C", "2i", 0.1561, 0.0573, 0.1217], ["C", "2i", 0.1666, 0.0018, 0.2202], ["C", "2i", 0.1698, 0.2388, 0.1427], ["C", "2i", 0.1951, 0.3576, 0.2627], ["C", "2i", 0.2036, 0.2883, 0.3549], ["C", "2i", 0.2583, 0.7466, 0.5963], ["C", "2i", 0.2909, 0.0285, 0.7372], ["C", "2i", 0.3177, 0.6792, 0.6787], ["C", "2i", 0.3505, 0.9744, 0.8268], ["C", "2i", 0.3649, 0.7966, 0.797], ["N", "2i", 0.026, 0.1765, 0.5803], ["N", "2i", 0.0559, 0.2924, 0.6773], ["N", "2i", 0.0852, 0.4051, 0.7705], ["N", "2i", 0.1599, 0.2882, 0.0397], ["N", "2i", 0.1734, 0.4476, 0.0534], ["N", "2i", 0.1847, 0.5855, 0.0492], ["N", "2i", 0.1892, 0.1143, 0.3354], ["N", "2i", 0.2465, 0.918, 0.6231], ["N", "2i", 0.3466, 0.8274, 0.3639], ["N", "2i", 0.4089, 0.2387, 0.5658], ["N", "2i", 0.4279, 0.7479, 0.8901], ["N", "2i", 0.4419, 0.5919, 0.8681], ["N", "2i", 0.464, 0.4561, 0.8632], ["N", "2i", 0.469, 0.7959, 0.3998], ["H", "2i", 0.1386, 0.9615, 0.0302], ["H", "2i", 0.1586, 0.8623, 0.2069], ["H", "2i", 0.208, 0.5, 0.2833], ["H", "2i", 0.2235, 0.3741, 0.4494], ["H", "2i", 0.2189, 0.662, 0.5034], ["H", "2i", 0.2805, 0.1662, 0.7567], ["H", "2i", 0.3288, 0.5402, 0.6515], ["H", "2i", 0.388, 0.0683, 0.9174]], "relaxed_in": "r²SCAN+rVV10", "starting_structure": "a measured one from the Crystallography Open Database"}, "values": {"r²SCAN_gap_without_the_coupling_eV": 2.76, "r²SCAN_gap_with_the_coupling_eV": 2.76, "valence_top_at": "Γ", "conduction_bottom_at": "near k = (0.37, 0.25, 0.17)", "valence_spin_splitting_meV": 0, "valence_spin_splitting_coefficient_α_eV_Å": 0, "conduction_spin_splitting_meV": 0, "conduction_spin_splitting_coefficient_α_eV_Å": 0}, "ground_state": {"method": "r²SCAN+rVV10", "program": "dft", "energy_above_hull_meV_per_atom": 377, "magnetic_order": "none"}, "notes_on_the_results": {"notes": ["Without the coupling, neither edge is a threefold level that lies clear of the other bands, so no split-off energy is given."]}, "run_times": {"this_property": ["r²SCAN single point, 2 runs (66 atoms): 11 s (18 k-points) and 25 s (72 k-points) on 16 vCPUs (AMD EPYC).", "r²SCAN single point with band energies, 2 runs (66 atoms, 18 k-points): 15 s (bands at 22 k-points) and 49 s (bands at 95 k-points) on 16 vCPUs (AMD EPYC).", "r²SCAN+SOC single point with band energies (66 atoms, 18 k-points, with a search for the band edges over many further k-points): 37 s on 16 vCPUs (AMD EPYC).", "Together these used 37 vCPU-minutes."]}}